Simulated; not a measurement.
{"series": "surface segregation, as the face changes (dopant: As; its sublattice: anion sites; crystal: AlN; cover: H)", "what_changes": "the face", "about": "These values are gathered from the members' own records, and the series may have further members that aren't given here. A pair of members is compared in the methods that have both. The methods disagree on it if two put it in opposite orders, each by more than any stated margin, and it's otherwise too close to tell if one is within that margin. Signs are counted likewise. A percentage is null where the mean size is within the margin. Agreement between methods doesn't show that they're right.", "quantities": [{"quantity": "the segregation energy from a deep layer to the lowest site in the outermost layer of the atoms that it replaces, with any cover left in place, in eV", "methods_and_checks": ["Plane-wave PAW DFT on slabs in VASP 6.6.1, with no zero-point terms. The structures were relaxed with r²SCAN+rVV10, and any other method is a single point on those. This sort of step missed our check against measurements. Against 6 measured segregation enthalpies on Si(001) and Ge(001), r²SCAN+rVV10 was off by 0.29 eV on average (53% of their mean size), and too low in 4. On the same structures the error was 0.30 eV (53%) in HSE06-D3(BJ), 0.26 eV (47%) in rev-vdW-DF2, 0.28 eV (51%) in RPBE. Of 9 differences over 0.3 eV between those cases, r²SCAN+rVV10 had the right sign in 8, and was off by 0.39 eV (72%) on average. The references are all one laboratory's, from growth that may not have reached equilibrium, and no compound was checked. These checks, and any counts of repeated searches, are from calculations in our DFT code, another code. On our DFT code's structures for 81 cases, VASP's barriers and energies differed from that code's by a mean 0.016 eV in r²SCAN+rVV10 (1.4% of their mean size), by 0.009 eV or less in HSE06-D3(BJ) and RPBE (under 1%), and by 0.031 eV in rev-vdW-DF2 (3%). In the 38 quickest of 64 cases that were repeated whole, r²SCAN+rVV10's values differed by a median 0.013 eV (1%). But three of those searches ended with another path or site, and had values up to fourfold, or 1.5 eV, apart. RPBE has no dispersion term, so can put a state that dispersion binds, as it does a large adsorbed molecule, far too high. The methods' agreement is therefore also counted without it. "], "members": [{"member": "(000-1), with one top atom in four uncovered", "note": "Its own record lists a doubt.", "r²SCAN+rVV10": -3.1, "HSE06-D3(BJ)": -2.92, "rev-vdW-DF2": -2.99, "RPBE": -3.08}, {"member": "(0001), with one top atom in four uncovered", "note": "Its own record lists a doubt.", "r²SCAN+rVV10": -3.06, "HSE06-D3(BJ)": -2.7, "rev-vdW-DF2": -2.95, "RPBE": -3.15}, {"member": "(0001)-2×2 with N adatoms", "note": "Its own record lists a doubt.", "r²SCAN+rVV10": -4.47, "HSE06-D3(BJ)": -4.16, "rev-vdW-DF2": -4.33, "RPBE": -4.44}], "agreement": {"margin": 0.03, "all methods but RPBE": {"on_each_member's_sign": {"agree": 3, "disagree": 0}, "on_each_pair's_order": {"agree": 3, "disagree": 0}}, "all methods": {"on_each_member's_sign": {"agree": 3, "disagree": 0}, "on_each_pair's_order": {"agree": 2, "disagree": 1}}, "HSE06-D3(BJ) against r²SCAN+rVV10": {"on_each_member's_sign": {"agree": 3, "disagree": 0}, "on_each_pair's_order": {"agree": 3, "disagree": 0}, "mean_difference": 0.283, "mean_absolute_difference_as_percent_of_the_mean_size": 8.0, "mean_absolute_difference_in_changes_between_members_as_percent_of_their_mean_size": 12.8}, "rev-vdW-DF2 against r²SCAN+rVV10": {"on_each_member's_sign": {"agree": 3, "disagree": 0}, "on_each_pair's_order": {"agree": 3, "disagree": 0}, "mean_difference": 0.12, "mean_absolute_difference_as_percent_of_the_mean_size": 3.4, "mean_absolute_difference_in_changes_between_members_as_percent_of_their_mean_size": 2.1}, "RPBE against r²SCAN+rVV10": {"on_each_member's_sign": {"agree": 3, "disagree": 0}, "on_each_pair's_order": {"agree": 2, "disagree": 1}, "mean_difference": -0.0133, "mean_absolute_difference_as_percent_of_the_mean_size": 1.3, "mean_absolute_difference_in_changes_between_members_as_percent_of_their_mean_size": 8.5}}}, {"quantity": "the segregation energy from a deep layer to the lowest site in the second outermost layer of the atoms that it replaces, with any cover left in place, in eV", "methods_and_checks": ["Plane-wave PAW DFT on slabs in VASP 6.6.1, with no zero-point terms. The structures were relaxed with r²SCAN+rVV10, and any other method is a single point on those. This sort of step missed our check against measurements. Against 6 measured segregation enthalpies on Si(001) and Ge(001), r²SCAN+rVV10 was off by 0.29 eV on average (53% of their mean size), and too low in 4. On the same structures the error was 0.30 eV (53%) in HSE06-D3(BJ), 0.26 eV (47%) in rev-vdW-DF2, 0.28 eV (51%) in RPBE. Of 9 differences over 0.3 eV between those cases, r²SCAN+rVV10 had the right sign in 8, and was off by 0.39 eV (72%) on average. The references are all one laboratory's, from growth that may not have reached equilibrium, and no compound was checked. These checks, and any counts of repeated searches, are from calculations in our DFT code, another code. On our DFT code's structures for 81 cases, VASP's barriers and energies differed from that code's by a mean 0.016 eV in r²SCAN+rVV10 (1.4% of their mean size), by 0.009 eV or less in HSE06-D3(BJ) and RPBE (under 1%), and by 0.031 eV in rev-vdW-DF2 (3%). In the 38 quickest of 64 cases that were repeated whole, r²SCAN+rVV10's values differed by a median 0.013 eV (1%). But three of those searches ended with another path or site, and had values up to fourfold, or 1.5 eV, apart. RPBE has no dispersion term, so can put a state that dispersion binds, as it does a large adsorbed molecule, far too high. The methods' agreement is therefore also counted without it. "], "members": [{"member": "(000-1), with one top atom in four uncovered", "note": "Its own record lists a doubt.", "r²SCAN+rVV10": -0.15, "HSE06-D3(BJ)": -0.09, "rev-vdW-DF2": -0.19, "RPBE": -0.25}, {"member": "(0001), with one top atom in four uncovered", "note": "Its own record lists a doubt.", "r²SCAN+rVV10": -0.61, "HSE06-D3(BJ)": -0.57, "rev-vdW-DF2": -0.58, "RPBE": -0.62}, {"member": "(0001)-2×2 with N adatoms", "note": "Its own record lists a doubt.", "r²SCAN+rVV10": -4.87, "HSE06-D3(BJ)": -4.78, "rev-vdW-DF2": -4.44, "RPBE": -4.45}], "agreement": {"margin": 0.03, "all methods but RPBE": {"on_each_member's_sign": {"agree": 3, "disagree": 0}, "on_each_pair's_order": {"agree": 3, "disagree": 0}}, "all methods": {"on_each_member's_sign": {"agree": 3, "disagree": 0}, "on_each_pair's_order": {"agree": 3, "disagree": 0}}, "HSE06-D3(BJ) against r²SCAN+rVV10": {"on_each_member's_sign": {"agree": 3, "disagree": 0}, "on_each_pair's_order": {"agree": 3, "disagree": 0}, "mean_difference": 0.0633, "mean_absolute_difference_as_percent_of_the_mean_size": 3.4, "mean_absolute_difference_in_changes_between_members_as_percent_of_their_mean_size": 1.1}, "rev-vdW-DF2 against r²SCAN+rVV10": {"on_each_member's_sign": {"agree": 3, "disagree": 0}, "on_each_pair's_order": {"agree": 3, "disagree": 0}, "mean_difference": 0.14, "mean_absolute_difference_as_percent_of_the_mean_size": 8.9, "mean_absolute_difference_in_changes_between_members_as_percent_of_their_mean_size": 10.0}, "RPBE against r²SCAN+rVV10": {"on_each_member's_sign": {"agree": 3, "disagree": 0}, "on_each_pair's_order": {"agree": 3, "disagree": 0}, "mean_difference": 0.103, "mean_absolute_difference_as_percent_of_the_mean_size": 9.4, "mean_absolute_difference_in_changes_between_members_as_percent_of_their_mean_size": 11.0}}}]}